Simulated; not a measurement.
{"formula": "Ca2GaSi", "space_group": "P2_1/m", "property": "plasma frequency and Fermi velocity", "method": {"name": "r²SCAN", "program": "The DFT code and BoltzTraP2 26.3.1", "known_error": "In our tests on 28 metals, its plasma frequencies missed the measured ones by 13% in the median and were mostly too high, most of all in the magnets Fe and FeSn, at 1.7 and 2.6 times the measured."}, "notes": ["BoltzTraP2 interpolated the bands from 767 irreducible k-points. The sums over the Fermi surface are at 300 K, without spin–orbit coupling. The plasma frequency is Drude's, unscreened. All electrons are taken to have one mean free path λ, which isn't calculated. Correlations that make electrons heavier are left out."], "caution": "The crystal's structure or ground state is in some doubt; see the notes after the results.", "structure": {"cell": {"a": 5.931, "b": 4.076, "c": 8.663, "beta": 107.2}, "sites": [["Ca", "2e", 0.2065, 0.25, 0.4276], ["Ca", "2e", 0.7144, 0.25, 0.9317], ["Ga", "2e", 0.6447, 0.25, 0.2836], ["Si", "2e", 0.1534, 0.25, 0.7834]], "relaxed_in": "r²SCAN", "starting_structure": "a calculated one from the Alexandria database"}, "values": {"plasma_frequency_eV": 2.58, "rms_fermi_velocity_1e5_m_per_s": 4.21, "resistivity_times_mean_free_path_1e-16_ohm_m2": 32.9, "lowest_plasma_frequency_eV": 1.71, "highest_plasma_frequency_eV": 3.12, "resistivity_times_mean_free_path_along_best_axis_1e-16_ohm_m2": 24.7, "resistivity_times_mean_free_path_along_worst_axis_1e-16_ohm_m2": 59.3}, "ground_state": {"method": "r²SCAN", "program": "dft", "energy_above_hull_meV_per_atom": 11, "magnetic_order": "none"}, "notes_on_the_results": {"notes": ["The plasma frequency is 3.12 eV at 17° from the normal to the ab plane, 2.69 along b and 1.71 at 17° from a, with a root mean square of 2.58. On their own k-mesh, these sums have 0.36 states per eV and atom at the Fermi level.", "The resistivity times λ is 24.7 × 10⁻¹⁶ Ω m² at 16° from the normal to the ab plane, 29.6 along b and 59.3 at 16° from a, with a harmonic mean of 32.9.", "The remaining notes are on the crystal's structure and ground state.", "The crystal lies 11 meV per atom above another structure of this formula, one from the Materials Project in space group Amm2."]}, "run_times": {"this_property": ["r²SCAN single point with band energies, 5 runs (8 atoms, 240 k-points): from 9 s (bands at 112 k-points) to 14 s (bands at 767 k-points) on 16 vCPUs (AMD EPYC), summing to 59 s.", "BoltzTraP2, band interpolation and Boltzmann transport, 3 runs (8 atoms, 4 bands): from 2 s (112 irreducible k-points) to 4 s (767 irreducible k-points) on 4 vCPUs (AMD EPYC), summing to 8 s.", "Together these used 16 vCPU-minutes."]}}